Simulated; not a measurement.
{"film": "amorphous In–Ga oxide (In:Ga = 2:1)", "defect": "one added H", "method": "Plane-wave PAW DFT in VASP 6.6.1, with the potentials In_d, Ga_d_GW, Zn, O and H, at 450 eV, in a periodic amorphous cell of about 72 metal atoms, made self-consistent at the one k-point (¼, ¼, ¼). Each run begins with a rough one in PBEsol, which in a charged cell gives a BRMIX warning, as it starts from neutral atoms. Every run is a single point at a structure that r²SCAN relaxed in our DFT code, in a cell that a learned potential had quenched. A defect's structure is a minimum from a search about one site. It needn't be the lowest there, nor its charge the stable one. The cell has one defect for about 100 O, and a uniform background cancels any charge. Its O are matched to the perfect film's by the least movement, which also names any vacant site, and a distance from the defect is from the nearest of that site and its H. r²SCAN and LAK are meta-GGAs, and HSE06 is a screened hybrid. A shift is a core electron's binding energy, as XPS sees it, less its element's mean in the perfect cell. An initial-state shift has no hole, and is that of the depth of r²SCAN's 1s level, for the metals too. A shift with the hole comes from the cost in total energy of taking an electron from one atom's O 1s, In 3d, Ga 2p or Zn 2p shell and out of the cell, while the valence electrons relax, without spin, and the atoms and the other core electrons are held. That cost less the 1s level's depth is set against its mean over eight O, or two atoms of that metal, drawn at random from the perfect cell, and the difference is added to the initial-state shift. A defect's cell is aligned with the perfect one on the levels of the half of the atoms that lie furthest from the defect. The atoms described are any hydroxyl's O, the nearest metal to any H on metal and, where electrons are trapped, the nearby metal or pair of metals whose spheres gain most s electrons in r²SCAN. Beside an H, those must also match the metals that hold the electrons in our DFT code. If that leaves no O or no metal, the most changed one is added, which is that within 4 Å whose 1s level the defect moves most, up or down. In, Ga and Zn count as bonded to O within 2.65, 2.35 and 2.5 Å, and to H within 2.45, 2.2 and 2.25, and H to O within 1.3.", "film's_making": "The film is modelled by 8 cubic, periodic and stoichiometric cells of 180 atoms, with no surface and no hydrogen of their own. A learned potential cooled each from a melt, at 10 K/ps from 1,900 to 700 K, at no pressure. r²SCAN relaxed the cells to zero pressure, though a cube keeps a shear stress of about 1 GPa, and aged them: it put a vacancy (neutral, and +2) or a proton at each O, or a hydride beside each metal atom, relaxed, undid that and relaxed again, and kept any form that was over 0.04 eV lower with no O–O or metal–metal bond. A wider search can still find lower ones. A sputtered or ALD film isn't made so, and its structure may differ.", "known_errors": "An initial-state shift can have the wrong sign beside a defect: in our first 450 or so defects, r²SCAN's hole added 0.4 to 1.0 eV at a hydroxyl, and took 0.3 to 1.0 eV from a metal with trapped electrons, 0.2 ± 0.1 from a hydride's metal and 0.1 ± 0.2 from an O beside a vacancy. Beside a charged defect that was alone, with no free carriers, the shifts would be roughly 0.2 eV higher for each positive charge and lower for each negative one, which can be 100% of them, and that isn't added. The few drawn atoms leave the zero of the shifts with a hole unsure by about 0.04 eV, or 8% of a shift of 0.5 eV. In five defects' cells, a cutoff of 600 eV or four k-points moved r²SCAN's shifts by at most 0.01 eV, or 2% of their mean size. Between gases, such shifts were within about 5% of those of PySCF with all electrons, though each metal had only two or three gases. No larger cell was tried, and no second code has repeated a film.", "lab_check": "Against hydroxyls' measured O 1s shifts in eight crystalline hydroxides and oxyhydroxides, r²SCAN's were 14% (0.16 eV) off on average, mostly too small, which passes our bar of 25%. LAK's and HSE06's were 12% off. In amorphous InGaZnO₄, ZnGa₂O₄ and ZnAl₂O₄, seven separations of O 1s from a metal's line, less the same in that metal's own oxide, were 92% (0.23 eV) off in r²SCAN, which misses that bar, though the sources themselves scatter by 0.1 to 0.3 eV. The shifts of metal–metal bonds in GaSe and InSe had the right sign and were 33% too small, but are too few for a test. No shift at a vacancy or a hydride was checked.", "series": "XPS shifts: added H atoms in amorphous In–Ga oxide (In:Ga = 2:1)", "cell": {"name": "cell 8, site 99", "atoms_with_no_defect": "In48 Ga24 O108", "side_Å": 13.11, "film's_density_g/cm³": 6.44}, "charge": "−1", "hydrogen_is": "a hydroxyl", "atoms_within_4_Å_of_the_defect_or_described_below,_by_their_numbers_in_this_cell,_xyz_in_Å": "H 180: 0.00 0.00 0.00; O 123: -0.68 -0.27 -0.69; O 128: 1.19 0.31 0.85; Ga 60: 2.22 -0.94 -0.13; In 43: 1.50 2.02 -0.34; O 127: 2.06 0.25 -1.58; In 16: 0.42 -0.48 2.63; In 13: 0.07 -1.34 -2.40; O 86: -1.66 -0.59 2.15; In 2: -2.24 -1.67 0.31; In 18: -2.16 1.11 -1.52; O 121: 1.49 -2.41 -1.03; O 109: -0.22 2.68 -1.35; O 99: 1.10 -2.28 1.73; Ga 58: -2.15 1.34 1.85; O 129: -3.08 0.54 0.37; O 105: -0.49 1.47 3.13; In 27: -0.02 -3.50 0.30; O 77: -2.00 -0.63 -2.82; O 178: -1.57 3.05 1.40", "about_this_form": ["Its H is bonded as at charge +1, and metals nearby trap the two further electrons. Except in Ga-rich films with no In, such forms nearly always lie over their site's form at +1 in HSE06, even with the Fermi level at the conduction edge."], "atoms": [{"line": "O 1s of atom 123", "is": "a hydroxyl's O", "neighbours_(and_how_many_O_each_metal_has)": "In at 2.15 Å (5 O), In at 2.18 Å (7 O), In at 2.32 Å (5 O); H at 1.006 Å", "from_the_defect_Å": 1.01, "in_the_perfect_film": "In at 2.00 Å (5 O), In at 2.04 Å (6 O), In at 2.19 Å (6 O)", "moved_from_there_Å": 2.01, "initial-state_shift_in_r²SCAN_eV": 0.36, "of_which_the_change_from_the_perfect_film_eV": 0.59, "shift_with_the_hole_eV": {"r²SCAN": 0.65, "LAK": 0.73, "HSE06": 0.63}}, {"line": "In 3d of atom 27", "is": "a metal with a share of the trapped electrons", "neighbours": "O at 2.18, 2.23, 2.24, 2.29 and 2.47 Å; nearest metal In at 2.87 Å", "from_the_defect_Å": 3.51, "in_the_perfect_film": "O at 2.04, 2.13, 2.17, 2.18, 2.20 and 2.38 Å; nearest metal Ga at 3.04 Å", "moved_from_there_Å": 0.29, "s_electrons_gained_in_r²SCAN": 0.11, "initial-state_shift_in_r²SCAN_eV": 0.34, "of_which_the_change_from_the_perfect_film_eV": 0.43, "shift_with_the_hole_eV": {"r²SCAN": -0.16, "LAK": -0.19, "HSE06": -0.24}}, {"line": "In 3d of atom 2", "is": "a metal with a share of the trapped electrons", "neighbours": "O at 2.17, 2.21, 2.26, 2.32 and 2.36 Å; nearest metal In at 2.87 Å", "from_the_defect_Å": 2.81, "in_the_perfect_film": "O at 2.00, 2.10, 2.14, 2.15 and 2.18 Å; nearest metal In at 3.15 Å", "moved_from_there_Å": 0.34, "s_electrons_gained_in_r²SCAN": 0.09, "initial-state_shift_in_r²SCAN_eV": 0.21, "of_which_the_change_from_the_perfect_film_eV": 0.37, "shift_with_the_hole_eV": {"r²SCAN": -0.32, "LAK": -0.35, "HSE06": -0.4}}], "other_atoms_within_4_Å": {"columns": "the atom (and its neighbours), its distance from the defect in Å, its initial-state shift in r²SCAN, and the change in that from the perfect film, in eV", "rows": ["O 128 (In2Ga) 1.50 0.05 0.17", "Ga 60 (4 O, was 5 O) 2.42 0.25 0.15", "In 43 (5 O) 2.54 -0.25 -0.09", "O 127 (In2Ga, was In3Ga) 2.61 -0.06 -0.18", "In 16 (6 O) 2.71 -0.39 0.01", "In 13 (5 O, was 6 O) 2.75 0.23 0.23", "O 86 (In3Ga) 2.78 0.05 0.11", "In 18 (7 O, was 6 O) 2.86 -0.37 0.09", "O 121 (In2Ga2) 3.01 0.74 0.34", "O 109 (In4) 3.01 -0.20 -0.31", "O 99 (In2Ga, was In2Ga2) 3.07 0.02 -0.30", "Ga 58 (5 O) 3.13 0.09 0.09", "O 129 (In2Ga2, was In2Ga) 3.14 -0.34 -0.33", "O 105 (In3Ga) 3.49 0.16 -0.18", "O 77 (In2Ga) 3.51 -1.01 -0.47", "O 178 (In2Ga) 3.71 -0.25 0.05"]}, "initial-state_shifts_in_r²SCAN_of_the_cell's_107_O_other_than_a_hydroxyl's": {"mean_change_from_the_perfect_film_of_the_10_within_4_Å_eV": -0.11, "greatest_eV": {"here": 0.75, "at_the_same_sites_in_the_perfect_film": 0.81}, "number_over_+0.8_eV": {"here": 0, "at_the_same_sites_in_the_perfect_film": 1}}, "rough_addition_to_the_shifts_beside_the_defect_if_it_were_alone,_with_no_background_or_free_carriers,_as_a_point_charge_in_the_film's_calculated_static_permittivity_eV": -0.18, "mean_seconds_for_one_hole_on_16_vCPUs,_with_the_last_two_starting_from_r²SCAN's_orbitals": {"the start in PBEsol": 339, "r²SCAN": 500, "LAK": 710, "HSE06": 2899}, "run_times": ["r²SCAN ground state, with core levels and field gradients, in VASP, 2 runs (180 to 181 atoms): 670 to 966 s each on 16 vCPUs (AMD EPYC, Intel Xeon).", "single points with a core hole in r²SCAN, then LAK, then HSE06, in VASP, 3 runs (181 atoms): 3,694 to 5,827 s each on 16 vCPUs (AMD EPYC).", "LAK ground state, with core levels and field gradients, in VASP (181 atoms): 696 s on 16 vCPUs (Intel Xeon).", "HSE06 ground state, with core levels and field gradients, in VASP (181 atoms): 2,308 s on 16 vCPUs (Intel Xeon)."]}